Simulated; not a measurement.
{"formula": "C16H13N3O4S2", "space_group": "P-1", "property": "refractive index and optical absorption", "method": {"name": "r²SCAN+rVV10 by independent particles, moved to HSE06's gap, without excitons, local fields, phonons or spin–orbit coupling", "program": "dft", "known_error": "In our tests on three crystals of molecules or rare-gas atoms the refractive index was 6 to 9% too high, partly because their relaxed cells are denser than the measured ones."}, "notes": ["Local fields, which are strong in a molecule or a molecular ion, would lower the index most along its bonds, and can halve the birefringence, though they hardly changed a carbonate's.", "The onsets rest on HSE06's gap, which is too narrow in such crystals, and leave out excitons, which lower a real edge and so take back much of that error, or reverse it. In our two tests, that gap lay 0.3 and 0.4 eV above the measured edge of absorption.", "Coordinates of k are in the reciprocal axes of the conventional cell.", "The remaining notes are on the crystal's structure and ground state.", "In a crystal of molecules, the gap in r²SCAN+rVV10 was typically 35 to 45% narrower than by G₀W₀ in our tests."], "structure": {"cell": {"a": 8.064, "b": 8.107, "c": 12.868, "alpha": 98.53, "beta": 108.32, "gamma": 100.8}, "sites": [["C", "2i", 0.0097, 0.3995, 0.2818], ["C", "2i", 0.1546, 0.7517, 0.7715], ["C", "2i", 0.2157, 0.2521, 0.2239], ["C", "2i", 0.2265, 0.4869, 0.1056], ["C", "2i", 0.2353, 0.3263, 0.1291], ["C", "2i", 0.2411, 0.3029, 0.4162], ["C", "2i", 0.2496, 0.5194, 0.007], ["C", "2i", 0.272, 0.2061, 0.0554], ["C", "2i", 0.2717, 0.8186, 0.4092], ["C", "2i", 0.2832, 0.3961, 0.9341], ["C", "2i", 0.2839, 0.7727, 0.5111], ["C", "2i", 0.297, 0.2359, 0.9582], ["C", "2i", 0.4104, 0.8149, 0.3669], ["C", "2i", 0.4203, 0.2664, 0.4636], ["C", "2i", 0.4403, 0.2303, 0.5686], ["C", "2i", 0.4375, 0.7309, 0.576], ["H", "2i", 0.0089, 0.4741, 0.3591], ["H", "2i", 0.0168, 0.4854, 0.2251], ["H", "2i", 0.1553, 0.8219, 0.8509], ["H", "2i", 0.1597, 0.8414, 0.7166], ["H", "2i", 0.153, 0.857, 0.3628], ["H", "2i", 0.1722, 0.772, 0.5408], ["H", "2i", 0.2024, 0.586, 0.1611], ["H", "2i", 0.2418, 0.6439, 0.988], ["H", "2i", 0.2761, 0.7042, 0.7885], ["H", "2i", 0.3013, 0.4244, 0.8581], ["H", "2i", 0.3275, 0.1408, 0.9032], ["H", "2i", 0.4046, 0.8491, 0.2878], ["H", "2i", 0.4427, 0.6965, 0.6547], ["O", "2i", 0.1338, 0.8752, 0.042], ["O", "2i", 0.1471, 0.1159, 0.6187], ["O", "2i", 0.3096, 0.4215, 0.6895], ["O", "2i", 0.4582, 0.9946, 0.1475], ["N", "2i", 0.1455, 0.3085, 0.4808], ["N", "2i", 0.18, 0.3412, 0.3124], ["N", "2i", 0.2311, 0.0957, 0.2229], ["S", "2i", 0.2532, 0.2665, 0.6025], ["S", "2i", 0.2788, 0.0208, 0.1111]], "relaxed_in": "r²SCAN+rVV10", "starting_structure": "a measured one from the Crystallography Open Database"}, "values": {"refractive_index_at_long_wavelengths": 1.82, "electronic_permittivity": 3.31, "refractive_index_at_589_nm": 1.88, "refractive_index_at_589_nm_by_polarisation": {"at 55° from a": 1.68, "at 33° from b": 1.91, "at 11° from c": 2.03}, "birefringence_at_long_wavelengths": 0.296, "birefringence_at_589_nm": 0.351, "abbe_number": 17, "onset_of_direct_absorption_at_1_per_μm_eV": 3.7, "onset_above_band_gap_eV": 0.02, "onset_of_direct_absorption_at_10_per_μm_eV": 3.96, "direct_absorption_at_589_nm_per_μm": 0, "efficiency_of_an_ideal_solar_cell_0.5_μm_thick_by_direct_absorption_percent": 0.5}, "ground_state": {"method": "r²SCAN+rVV10", "program": "dft", "energy_above_hull_meV_per_atom": 284, "magnetic_order": "none"}, "notes_on_the_results": {"notes": ["Every transition is moved up by 0.80 eV, which makes the least direct gap 3.70 eV, as in HSE06. The band gap in HSE06 is 3.68 eV, and without phonons nothing is absorbed between the two.", "The transition across r²SCAN+rVV10's least direct gap, at the zone-boundary point k = (0, 0.5, 0), is weak: its Kane energy 2|p|²/m is 0.20 eV, as a mean over polarisations. The first transition at that point whose mean Kane energy is 1 eV or more lies 0.68 eV higher.", "Some polarisation reaches 1 per μm at 3.70 eV, and at 3.89 eV all of them do, a spread of 0.19 eV. The first polarisation lies at 39° from a and the last at 46° from b, 81° apart.", "Up to 11 eV, the mean ε₂, smoothed by 0.1 eV, has 5 peaks, of which the lowest in energy and the most prominent are 2.7 at 4.1 eV, 2.6 at 5.0 eV, 4.5 at 5.9 eV and 1.7 at 7.3 eV."]}, "run_times": {"this_property": ["HSE06 single point with band energies (76 atoms, 12 k-points, bands at 5 k-points): 63 s on 32 vCPUs (Intel Xeon).", "r²SCAN+rVV10 single point with independent-particle optics (76 atoms, 32 k-points, 312 bands, k·p interpolation between the k-points): 2.6 min on 16 vCPUs (Intel Xeon).", "r²SCAN+rVV10 single point with independent-particle optics (76 atoms, 32 k-points, 1 k-point for the optics, 107 empty bands): 34 s on 16 vCPUs (AMD EPYC).", "Together these used 85 vCPU-minutes."]}}